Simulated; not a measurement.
{"material": "amorphous Si oxynitride with 5% N", "nominal_atomic_percent": {"N": 3.31, "O": 62.81, "Si": 33.88}, "how_its_cells_were_made": "The learned potential PET-MAD-S 1.6 cooled 6 melts of about 100 atoms (starting temperature 4500 K) at 99 K/ps, with its pressure corrected to DFT's, to 45% of their starting temperature, and then to 300 K in a few ps. VASP, in r²SCAN+rVV10 without spin, then relaxed each glass's atoms and volume at 0 K. Springs kept the hot anions from pairing. So fast a quench leaves more disorder than a real glass has, and the composition may really crystallise or unmix.", "cell": "Number 4 of 6. One cell's values scatter about the glass's.", "atoms_in_the_cell": {"N": 4, "O": 64, "Si": 35}, "structure": {"method": "A learned potential's quench, last relaxed in r²SCAN+rVV10 by our DFT code.", "cubic_cell_side_angstrom": 11.117, "positions_angstrom": {"N": [[2.09, 7.56, 0.57], [8.96, 5.71, 5.19], [5.84, 0.37, 6.11], [7.41, 9.99, 7.3]], "O": [[7.27, 2.04, 1.77], [4.99, 9.11, 11.11], [1.92, 2.86, 5.95], [3.96, 7.34, 4.84], [6.62, 5.55, 1.29], [5.27, 5.78, 6.67], [3.84, 9.06, 2.25], [4.35, 9.63, 7.22], [1.4, 7.26, 5.28], [1.81, 10.2, 1.0], [5.82, 1.49, 10.48], [10.84, 5.55, 7.27], [8.61, 1.16, 6.21], [8.21, 7.22, 0.22], [5.93, 1.54, 3.83], [3.59, 8.1, 9.07], [8.71, 7.99, 8.73], [0.99, 0.64, 10.2], [3.51, 1.25, 4.77], [9.68, 2.31, 8.35], [1.67, 9.69, 7.69], [6.24, 7.65, 9.48], [6.08, 8.35, 5.81], [5.1, 3.16, 5.73], [9.05, 4.11, 1.56], [10.29, 8.05, 4.17], [1.26, 5.93, 9.65], [11.01, 5.76, 0.68], [0.36, 3.41, 2.05], [10.69, 5.54, 3.18], [2.72, 3.35, 3.34], [10.19, 3.26, 6.0], [9.51, 2.12, 3.21], [10.1, 4.58, 9.58], [3.09, 5.08, 5.6], [4.63, 1.88, 1.59], [0.04, 0.91, 1.56], [0.01, 0.68, 6.81], [10.2, 9.25, 6.9], [7.77, 9.59, 10.59], [3.31, 10.65, 9.47], [4.58, 6.44, 11.0], [3.65, 3.82, 7.75], [0.86, 9.88, 5.21], [7.08, 1.42, 8.31], [9.45, 10.56, 8.86], [7.75, 3.33, 9.89], [8.44, 4.46, 7.54], [8.3, 6.55, 2.96], [5.95, 10.74, 1.95], [6.23, 6.11, 4.39], [0.92, 1.59, 3.93], [5.02, 3.89, 10.99], [2.27, 5.91, 3.28], [2.44, 1.48, 8.09], [3.21, 1.99, 10.53], [10.29, 10.16, 0.16], [7.54, 3.9, 3.65], [1.43, 8.66, 3.01], [4.42, 4.93, 2.2], [8.41, 0.96, 10.67], [1.1, 3.67, 8.35], [2.25, 4.82, 0.88], [6.4, 8.16, 2.0]], "Si": [[4.63, 2.34, 0.04], [8.91, 9.37, 7.87], [3.17, 9.5, 8.34], [8.33, 3.0, 2.52], [2.27, 2.97, 7.52], [4.75, 7.81, 10.17], [9.97, 1.84, 6.82], [5.83, 9.78, 6.59], [0.31, 5.02, 8.74], [5.27, 9.3, 1.57], [7.32, 0.57, 6.98], [9.76, 6.58, 3.93], [2.47, 0.9, 9.6], [7.27, 1.78, 9.87], [2.66, 6.39, 4.76], [1.44, 6.14, 0.18], [11.06, 1.99, 2.72], [0.76, 8.5, 4.42], [5.37, 6.94, 5.5], [4.34, 4.44, 6.43], [8.96, 3.68, 8.88], [7.36, 6.94, 1.56], [2.28, 2.28, 4.48], [10.56, 4.7, 1.77], [9.01, 10.61, 10.41], [2.3, 8.76, 1.64], [9.65, 4.76, 6.46], [0.42, 10.2, 6.74], [5.11, 5.21, 0.78], [7.61, 5.39, 4.17], [5.94, 1.21, 2.27], [2.83, 4.68, 2.4], [7.71, 8.06, 10.02], [0.55, 10.99, 0.46], [5.05, 1.58, 5.17]]}}, "density": {"method": "The volume that VASP's r²SCAN+rVV10 gave after the learned potential's quench.", "known_error": "It was 4% from the measured density (root mean square) in 45 oxide glasses and dense films.", "g_per_cm3": 2.49}, "thermal_conductivity": {"method": "Calculated by the harmonic theory of Allen and Feldman, in r²SCAN+rVV10 without spin, by our plane-wave PAW DFT code. That relaxed the cell's atoms again at its volume, to 0.003 eV/Å, and found its force constants by perturbation theory, at 500 eV and Γ. They were interpolated to 4×4×4 wavevectors, with the long-ranged forces of the Born charges. A mode's diffusivity sums its couplings to the others by the heat flux, and we gave that sum's delta function a Gaussian's standard deviation of 1.5 meV, which is four spacings of the lower half of the modes. The modes have Bose–Einstein statistics, and the structure is frozen at every temperature. Anharmonicity, the long free paths of sound waves, any electrons' heat and a film's interfaces are left out.", "known_error": "It usually reads low, and it failed its check on films. For about 55 bulk oxide glasses at room temperature, it gave a median 0.8 of the measured value, and 0.65 to 1.1 for eight in ten. About a quarter of those were measured as diffusivities, which we multiplied by our own heat capacities. For 19 oxide and nitride films the median was 0.8 too, but that range was 0.5 to 1.6, and it predicted the changes between one laboratory's films no better than assuming none. In–Zn and In–Ga–Zn oxides read 0.45 to 0.75, and no oxide of Hf or Zr could be checked. Other temperatures are nearly unchecked, and the cold values can be much lower still, as Si₃N₄'s was at 100 K.", "at_300_k_w_per_m_k": 1.04, "along_x_y_and_z_at_300_k_w_per_m_k": [1.18, 1.03, 0.923], "by_temperature_w_per_m_k": {"100 K": 0.486, "150 K": 0.7, "200 K": 0.85, "250 K": 0.96, "300 K": 1.04, "400 K": 1.16, "500 K": 1.23, "600 K": 1.28}}, "dielectric_response": {"method": "Perturbation theory in r²SCAN+rVV10 by our DFT code, on a shifted 2×2×2 mesh, with the ions' part from the harmonic modes at Γ. One soft mode can dominate that part in a cell.", "known_error": "These weren't themselves checked against measurements. In 356 oxide cells both constants were a median 2% above those of a method in VASP, whose static constant erred by about 25% against measured oxides. That one was 1.6 to 1.8 times too high for five of nine films with much La or Zr, and only 0.4 to 0.6 of the four highest measured constants, those of Nb₂O₅, SrTa₂O₆, LaLuO₃ and a bismuth borate.", "electronic_dielectric_constant": 2.38, "static_dielectric_constant": 4.43, "mean_born_charges_e": {"N": -1.98, "O": -1.64, "Si": 3.23}}, "run_times": ["r²SCAN+rVV10 relaxation, perturbation theory with a field and Allen–Feldman sums in our DFT code (103 atoms): 422 s on 16 vCPUs (AMD EPYC)."]}